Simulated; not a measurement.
{"formula": "Cu2AuPS4", "space_group": "I-42m", "property": "band gap", "method": {"name": "HSE06, without phonons or spin–orbit coupling, but for the values that name the coupling", "program": "dft", "known_error": "In our tests on 80 compounds of Cu or Ag, HSE06 missed the measured gap by 0.35 eV on average, and was usually too narrow."}, "notes": ["HSE06's band edges were sought on its k-mesh, at points where the ground state's bands lie at or near their edges, and where its own levels pointed to a narrower gap. So a place that symmetry doesn't fix is usually taken from those bands, and is only rough.", "The change that spin–orbit coupling makes to the gap is from HSE06 made self-consistent with it.", "Coordinates of k are in the reciprocal axes of the conventional cell."], "values": {"band_gap_eV": 1.88, "gap_type": "indirect", "valence_top_at": "near k = (0.61, 0, 0)", "conduction_bottom_at": "Γ", "least_direct_gap_eV": 1.93, "least_direct_gap_at": "Γ", "band_gap_with_spin_orbit_eV": 1.83, "least_direct_gap_with_spin_orbit_eV": 1.89}, "structure": {"cell": {"a": 5.42, "c": 9.951}, "sites": [["Cu", "4d", 0, 0.5, 0.25], ["Au", "2a", 0, 0, 0], ["P", "2b", 0, 0, 0.5], ["S", "8i", 0.2173, 0.2173, 0.3737]], "relaxed_in": "r²SCAN", "starting_structure": "a calculated one from the Alexandria database"}, "ground_state": {"method": "r²SCAN", "program": "dft", "energy_above_hull_meV_per_atom": 59, "band_gap_eV": 1.07, "band_gap_with_spin_orbit_eV": 1.03, "magnetic_order": "none"}, "run_times": {"this_property": ["HSE06 single point with band energies, 2 runs (8 atoms): 12 s (3×3×3 k-mesh, bands at 1 k-point) and 40 s (5×5×5 k-mesh, bands at 3 k-points) on 16 vCPUs (AMD EPYC).", "HSE06+SOC single point with band energies (8 atoms, 3×3×3 k-mesh, bands at 1 k-point): 46 s on 16 vCPUs (AMD EPYC).", "Together these used 26 vCPU-minutes."]}}